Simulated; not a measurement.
{"formula": "AuS3Br", "space_group": "P1", "property": "electric field gradients and quadrupole couplings", "method": {"name": "r²SCAN+rVV10", "program": "dft", "known_error": "These runs use's own PAW data, which differ from the ground state's."}, "notes": ["The gradients are for atoms at rest. Vzz is the tensor's principal value of largest size. A coupling is the size of eQVzz/h, for the isotope's tabulated quadrupole moment Q (Stone, IAEA, INDC(NDS)-0833, 2021). A site's number counts its element's sites in the structure's order.", "Spin–orbit coupling is left out, which can move the gradients at and beside Au. In our tests it moved some heavy elements' by next to nothing, and Bi's in Bi₂Se₃ by over half.", "The remaining notes are on the crystal's structure and ground state.", "In our tests on compounds of Rh, Ir, Pd, Pt or Au with oxygen or a halogen, the gap in r²SCAN+rVV10 was typically 30 to 50% narrower than HSE06's, which may itself be too wide."], "caution": "The crystal's structure or ground state is in some doubt; see the notes after the results.", "values": {"sites": {"Au": {"Vzz_1e21_V_per_m2": -41.9, "asymmetry": 0.21, "Vzz_axis": "along its bonds to Br and S", "isotope": "197Au", "quadrupole_coupling_size_MHz": 554, "highest_NQR_line_MHz": 279}, "S1": {"Vzz_1e21_V_per_m2": -28.3, "asymmetry": 0.57, "isotope": "33S", "quadrupole_coupling_size_MHz": 47.4, "highest_NQR_line_MHz": 25.0}, "S2": {"Vzz_1e21_V_per_m2": -26.4, "asymmetry": 0.51, "isotope": "33S", "quadrupole_coupling_size_MHz": 44.3, "highest_NQR_line_MHz": 23.1}, "S3": {"Vzz_1e21_V_per_m2": -20.8, "asymmetry": 0.41, "isotope": "33S", "quadrupole_coupling_size_MHz": 34.9, "highest_NQR_line_MHz": 17.9}, "Br": {"Vzz_1e21_V_per_m2": 33.0, "asymmetry": 0.13, "isotope": "79Br", "quadrupole_coupling_size_MHz": 246, "highest_NQR_line_MHz": 124}}}, "structure": {"cell": {"a": 4.336, "b": 5.295, "c": 6.086, "alpha": 82.78, "beta": 73.31, "gamma": 74.83}, "sites": [["Au", "1a", 0, 0, 0], ["S", "1a", 0.425, 0.587, 0.5558], ["S", "1a", 0.6543, 0.8698, 0.5556], ["S", "1a", 0.942, 0.6994, 0.7911], ["Br", "1a", 0.1841, 0.266, 0.2095]], "relaxed_in": "r²SCAN+rVV10", "starting_structure": "a calculated one from the Alexandria database"}, "ground_state": {"method": "r²SCAN+rVV10", "program": "dft", "energy_above_hull_meV_per_atom": 86, "magnetic_order": "none"}, "notes_on_the_results": {"notes": ["By Löwdin's projections in the DFT code, Au's d orbitals hold 9.69 electrons, and dxy + dx²−y² − (dxz + dyz)/2 − dz² is +0.23, with z along the axis of Vzz. These counts move charge from anions to cations, so they compare only between sites with like neighbours, and to about 0.03 electron. A positive imbalance makes Vzz more positive, but uneven p orbitals, which aren't counted, often outweigh it.", "The gradient at Au is less sure than the known error says. Those of linear gold(I) were 11 to 38% too small, and those of square-planar gold(III) up to 1.9 mm/s off, most of all where the measured one is near zero.", "The remaining notes are on the crystal's structure and ground state.", "The crystal's relaxation moved far from the starting structure."]}, "run_times": {"this_property": ["r²SCAN+rVV10 single point with electric field gradients (5 atoms, 315 k-points): 28 s on 4 vCPUs (Intel Xeon).", "r²SCAN+rVV10 single point (5 atoms, 315 k-points): 46 s on 4 vCPUs (Intel Xeon).", "Together these used 4.9 vCPU-minutes."]}}